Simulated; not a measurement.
{"film": "amorphous In–Ga–Zn oxide (In:Ga:Zn = 1:3:6)", "defect": "an oxygen vacancy", "method": "Plane-wave PAW DFT in VASP 6.6.1, with the potentials In_d, Ga_d_GW, Zn, O and H, at 450 eV, in a periodic amorphous cell of about 72 metal atoms, made self-consistent at the one k-point (¼, ¼, ¼). Each run begins with a rough one in PBEsol, which in a charged cell gives a BRMIX warning, as it starts from neutral atoms. Every run is a single point at a structure that r²SCAN relaxed in our DFT code, in a cell that a learned potential had quenched. A defect's structure is a minimum from a search about one site. It needn't be the lowest there, nor its charge the stable one. The cell has one defect for about 100 O, and a uniform background cancels any charge. Its O are matched to the perfect film's by the least movement, which also names any vacant site, and a distance from the defect is from the nearest of that site and its H. r²SCAN and LAK are meta-GGAs, and HSE06 is a screened hybrid. A shift is a core electron's binding energy, as XPS sees it, less its element's mean in the perfect cell. An initial-state shift has no hole, and is that of the depth of r²SCAN's 1s level, for the metals too. A shift with the hole comes from the cost in total energy of taking an electron from one atom's O 1s, In 3d, Ga 2p or Zn 2p shell and out of the cell, while the valence electrons relax, without spin, and the atoms and the other core electrons are held. That cost less the 1s level's depth is set against its mean over eight O, or two atoms of that metal, drawn at random from the perfect cell, and the difference is added to the initial-state shift. A defect's cell is aligned with the perfect one on the levels of the half of the atoms that lie furthest from the defect. The atoms described are any hydroxyl's O, the nearest metal to any H on metal and, where electrons are trapped, the nearby metal or pair of metals whose spheres gain most s electrons in r²SCAN. Beside an H, those must also match the metals that hold the electrons in our DFT code. If that leaves no O or no metal, the most changed one is added, which is that within 4 Å whose 1s level the defect moves most, up or down. In, Ga and Zn count as bonded to O within 2.65, 2.35 and 2.5 Å, and to H within 2.45, 2.2 and 2.25, and H to O within 1.3.", "film's_making": "The film is modelled by 8 cubic, periodic and stoichiometric cells of 154 atoms, with no surface and no hydrogen of their own. A learned potential cooled each from a melt, at 10 K/ps from 1,900 to 700 K, at no pressure. r²SCAN relaxed the cells to zero pressure, though a cube keeps a shear stress of about 1 GPa, and aged them: it put a vacancy (neutral, and +2) or a proton at each O, or a hydride beside each metal atom, relaxed, undid that and relaxed again, and kept any form that was over 0.04 eV lower with no O–O or metal–metal bond. A wider search can still find lower ones. A sputtered or ALD film isn't made so, and its structure may differ.", "known_errors": "An initial-state shift can have the wrong sign beside a defect: in our first 450 or so defects, r²SCAN's hole added 0.4 to 1.0 eV at a hydroxyl, and took 0.3 to 1.0 eV from a metal with trapped electrons, 0.2 ± 0.1 from a hydride's metal and 0.1 ± 0.2 from an O beside a vacancy. Beside a charged defect that was alone, with no free carriers, the shifts would be roughly 0.2 eV higher for each positive charge and lower for each negative one, which can be 100% of them, and that isn't added. The few drawn atoms leave the zero of the shifts with a hole unsure by about 0.04 eV, or 8% of a shift of 0.5 eV. In five defects' cells, a cutoff of 600 eV or four k-points moved r²SCAN's shifts by at most 0.01 eV, or 2% of their mean size. Between gases, such shifts were within about 5% of those of PySCF with all electrons, though each metal had only two or three gases. No larger cell was tried, and no second code has repeated a film.", "lab_check": "Against hydroxyls' measured O 1s shifts in eight crystalline hydroxides and oxyhydroxides, r²SCAN's were 14% (0.16 eV) off on average, mostly too small, which passes our bar of 25%. LAK's and HSE06's were 12% off. In amorphous InGaZnO₄, ZnGa₂O₄ and ZnAl₂O₄, seven separations of O 1s from a metal's line, less the same in that metal's own oxide, were 92% (0.23 eV) off in r²SCAN, which misses that bar, though the sources themselves scatter by 0.1 to 0.3 eV. The shifts of metal–metal bonds in GaSe and InSe had the right sign and were 33% too small, but are too few for a test. No shift at a vacancy or a hydride was checked.", "series": "XPS shifts: oxygen vacancies in amorphous In–Ga–Zn oxide (In:Ga:Zn = 1:3:6)", "cell": {"name": "cell 3, site 127", "atoms_with_no_defect": "In7 Ga21 Zn42 O84", "side_Å": 12.53, "film's_density_g/cm³": 5.44}, "charge": "0", "metals_about_the_vacant_site_in_the_perfect_film": "InZn2", "atoms_within_4_Å_of_the_defect_or_described_below,_by_their_numbers_in_this_cell,_xyz_in_Å": "the vacant site: 0.00 0.00 0.00; Zn 65: 0.64 1.20 -0.92; Zn 53: -1.43 0.67 0.75; In 2: 1.51 -0.62 1.00; O 90: -2.70 0.67 -0.70; O 136: 1.83 -2.10 -0.76; O 82: -1.83 -0.51 2.26; Zn 61: 1.04 -1.29 -2.45; Zn 48: -2.29 -1.08 -1.60; O 139: 0.74 1.21 2.69; O 93: 2.01 0.49 -2.32; O 151: 1.14 2.90 0.09; O 87: -0.50 2.26 -2.16; O 150: 0.18 -2.70 1.71; Zn 28: -1.62 -2.34 1.48; O 146: -0.79 -1.73 -2.63; Ga 20: 0.27 2.76 1.73; O 72: -1.55 2.48 1.56; O 96: 3.29 0.41 0.28; O 128: -2.40 -2.65 -0.40; Zn 43: 0.78 -3.53 -0.01; Zn 50: -0.58 0.14 3.70; O 81: 2.62 -1.35 2.61", "atoms": [{"line": "O 1s of atom 151", "is": "the most changed O within 4 Å", "neighbours_(and_how_many_O_each_metal_has)": "Ga at 1.85 Å (4 O), Zn at 2.01 Å (4 O), Zn at 2.04 Å (3 O), Zn at 2.29 Å (4 O)", "from_the_defect_Å": 3.11, "in_the_perfect_film": "Ga at 1.83 Å (4 O), Zn at 1.95 Å (4 O), Zn at 1.95 Å (4 O)", "moved_from_there_Å": 0.16, "initial-state_shift_in_r²SCAN_eV": 0.02, "of_which_the_change_from_the_perfect_film_eV": 0.37, "shift_with_the_hole_eV": {"r²SCAN": -0.2, "LAK": -0.21, "HSE06": -0.22}}, {"line": "In 3d of atom 2", "is": "a metal with a share of the trapped electrons", "neighbours": "O at 2.09, 2.18, 2.32, 2.57 and 2.61 Å; nearest metal Zn at 2.78 Å", "from_the_defect_Å": 1.91, "in_the_perfect_film": "O at 2.05, 2.06, 2.18, 2.26 and 2.44 Å; nearest metal Zn at 3.09 Å", "moved_from_there_Å": 0.2, "s_electrons_gained_in_r²SCAN": 0.08, "initial-state_shift_in_r²SCAN_eV": 0.48, "of_which_the_change_from_the_perfect_film_eV": 0.37, "shift_with_the_hole_eV": {"r²SCAN": -0.11, "LAK": -0.09, "HSE06": -0.16}}, {"line": "Zn 2p of atom 65", "is": "a metal with a share of the trapped electrons", "neighbours": "O at 1.98, 2.04 and 2.08 Å; nearest metal Zn at 2.71 Å", "from_the_defect_Å": 1.64, "in_the_perfect_film": "O at 1.95, 1.95, 1.98 and 2.03 Å; nearest metal Zn at 2.88 Å", "moved_from_there_Å": 0.31, "s_electrons_gained_in_r²SCAN": 0.05, "initial-state_shift_in_r²SCAN_eV": 1.08, "of_which_the_change_from_the_perfect_film_eV": 1.22, "shift_with_the_hole_eV": {"r²SCAN": 0.32, "LAK": 0.3, "HSE06": 0.3}}], "other_atoms_within_4_Å": {"columns": "the atom (and its neighbours), its distance from the defect in Å, its initial-state shift in r²SCAN, and the change in that from the perfect film, in eV", "rows": ["Zn 53 (3 O, was 4 O) 1.75 0.85 0.92", "O 90 (InZn3) 2.87 0.36 0.06", "O 136 (In2Zn2) 2.89 -0.12 -0.01", "O 82 (GaZn3) 2.95 0.59 0.09", "Zn 61 (4 O) 2.96 -0.01 0.12", "Zn 48 (4 O) 3.00 0.07 0.08", "O 139 (InGaZn2, was GaZn2) 3.04 0.23 0.08", "O 93 (Ga2Zn2) 3.11 0.54 0.01", "O 87 (InZn3) 3.16 0.06 -0.14", "O 150 (InGaZn2) 3.20 -0.10 -0.08", "Zn 28 (4 O) 3.21 0.25 0.07", "O 146 (GaZn2) 3.25 -0.17 0.09", "Ga 20 (4 O) 3.27 -0.11 0.16", "O 72 (Ga2Zn) 3.32 0.19 0.02", "O 96 (InGaZn) 3.33 -0.16 -0.07", "O 128 (GaZn3) 3.59 0.41 0.02", "Zn 43 (4 O) 3.62 0.01 -0.12", "Zn 50 (4 O) 3.75 -0.06 0.07", "O 81 (In2Zn2) 3.94 -0.19 -0.12"]}, "initial-state_shifts_in_r²SCAN_of_the_cell's_83_O": {"mean_change_from_the_perfect_film_of_the_13_within_4_Å_eV": 0.03, "greatest_eV": {"here": 1.11, "at_the_same_sites_in_the_perfect_film": 1.12}, "number_over_+0.8_eV": {"here": 1, "at_the_same_sites_in_the_perfect_film": 1}}, "mean_seconds_for_one_hole_on_16_vCPUs,_with_the_last_two_starting_from_r²SCAN's_orbitals": {"the start in PBEsol": 226, "r²SCAN": 316, "LAK": 419, "HSE06": 2196}, "run_times": ["r²SCAN ground state, with core levels and field gradients, in VASP, 2 runs (153 to 154 atoms): 355 to 504 s each on 16 vCPUs (AMD EPYC).", "single points with a core hole in r²SCAN, then LAK, then HSE06, in VASP, 3 runs (153 atoms): 2,855 to 3,517 s each on 16 vCPUs (AMD EPYC, Intel Xeon).", "LAK ground state, with core levels and field gradients, in VASP (153 atoms): 609 s on 16 vCPUs (AMD EPYC).", "HSE06 ground state, with core levels and field gradients, in VASP (153 atoms): 2,249 s on 16 vCPUs (AMD EPYC)."]}